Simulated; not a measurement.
{"step": "Ti(cyclo[CCHCHCHCH])(CH3)2(Cp)* → Ti(CH3)2(Cp)* + cyclo[CCHCHCHCH]*", "abbreviations": {"Cp": "cyclopentadienyl, C5H5"}, "face": "C49-TiSi₂(021)", "about": "Part of a network of reactions for the thermal atomic layer deposition of TiSi2 on itself. The slab was cut from the crystal at rev-vdW-DF2's lattice (a = 3.537, b = 13.585, c = 3.572 Å), and is 8.6 Å thick, with its lowest 56% of atoms held and Si outermost. In rev-vdW-DF2 it had the lowest surface energy, by only 0.1%, of 34 endings of 9 low-index faces that aren't polar, each in its smallest cell, at chemical potentials midway between those of the film's equilibria with its two neighbouring solids. In rev-vdW-DF2's tests of this slab with Cl, CO and an adatom, a finer k-mesh than the energies' moved an energy of adsorption by up to 0.010 eV (0.7%), a wider cell (where the site was the same) by 0.01 eV (0.8%), and more held layers by 0.04 eV (3.3%), where the percentages are of those energies' mean size. By rev-vdW-DF2's static energies this ending would take up more Si even at the film's Si-poor limit, so a lone fragment here binds to a face that would probably be partly covered. The solid TiSi2 of a cycle's reactions is the usual form, against which this one's static energy is -0.015 eV an atom in rev-vdW-DF2. The film is taken to be this form of the crystal, though it may grow in another, or be amorphous.", "method": "Plane-wave PAW DFT in our DFT code. rev-vdW-DF2 made the structures and vibrations, from starts that learned potentials proposed, and r²SCAN+rVV10, optB88-vdW and RPBE are single points on those structures. optB88-vdW is close kin to rev-vdW-DF2, so their agreement shows little, and RPBE has no dispersion, so it binds large fragments too weakly. A star marks what is adsorbed. Each fragment is alone in its cell on a clean face, where a film that grows is crowded and rough. Energies are electronic, with no zero-point energy unless they say so. The slab is Ti42Si84, with its lowest 70 atoms held, in a cell of 1.90 nm² by 27.5 Å, with a dipole correction. Its k-mesh is 2×2 shifted for structures and 2×2 shifted for energies, which are extrapolated from a Gaussian smearing of 0.2 eV. Each energy had a search for lower electronic states. rev-vdW-DF2's also tested for a magnet, and the other methods have spin only where it found one. Wavenumbers are with the slab held still, so by the reduced mass the stretch of a bond to one of its atoms is too low, by up to about half where that atom is much the lighter. Reactants and products are each at their lowest found, and apart, from runs that aren't among those timed here. Atoms count as bonded within 1.22 times the sum of their covalent radii plus 0.1 Å, and hollows of different stacking aren't told apart.", "search": "The learned potential PET-MAD began 32 scans, and refined the lowest, which it also tried at 24 other places. Another learned potential climbed from 32 copies of the lowest tops. DFT tried 5 of the lowest paths, and a lower one may exist. Moves between sites and conformers are taken to be faster than the step. One calculator jumped between all these structures, which is the likely cause of any warning on its trajectory's energy.", "known_errors": ["Against 15 barriers of small molecules on Ru, Rh, Ir and NiAl, derived from measurements (three are those of functionals that match molecular beams, one of them RPBE), the mean absolute error was 0.41 eV (46% of the mean size) in rev-vdW-DF2, 0.50 (55%) in r²SCAN+rVV10, 0.35 (39%) in optB88-vdW and 0.16 (18%) in RPBE. On average rev-vdW-DF2 put the 7 from the gas 0.56 eV (77%) too low, the 5 splittings on the surface 0.29 eV (31%) too low and the 3 recombinations 0.28 eV (22%) too high. In rev-vdW-DF2, 29 differences between them of over 0.2 eV (0.87 on average) were 58% off, and 86% had the right sign. So rev-vdW-DF2 missed our pass mark (0.2 eV and 25%, with differences under 50% off and 85% right in sign). RPBE met it. Trends between faces are barely tested. No measured case had a halogen, a precursor or a large ligand, or was on Mo or a silicide.", "In all 26 whole reactions that were checked against tabulated enthalpies (of metal halides, carbonyls and RuO₄), all four methods put the way from the gaseous precursor to the film too far uphill, by a mean 1.6 to 1.9 eV a molecule (47% to 57% of the mean size). Their spread doesn't show this error, and how it's shared among the steps is unknown.", "A random 162 steps were searched again on PET-MAD alone, about three times as hard and from another seed. In rev-vdW-DF2 its top was over 0.1 eV lower (about 14% of a typical barrier) in 24, and that much higher in 11. Only 10 of the lower ones were converged saddles that lead to the products, and those were at most 0.5 eV lower.", "As a test of the program alone, VASP made r²SCAN+rVV10 single points on the same structures for 1099 steps of smaller fragments without spin. Its barriers differed from our DFT code's by a mean 0.004 eV (0.6% of their mean size), and by at most 0.03."], "outcome": "The top is a saddle that was converged on DFT's forces, with a negative curvature along its mode. DFT relaxations from its two sides gave the structures before and after it. Those could stop at 0.05 eV/Å, so either may be a shelf and no true minimum. It's the highest point of a path of several stages, not all of which DFT followed.", "top_above_the_reactants_eV": {"rev-vdW-DF2": 1.13, "r²SCAN+rVV10": 1.18, "optB88-vdW": 1.12, "RPBE": 1.23, "range": "0.11 eV, 9% of their mean size (0.06 eV without RPBE)"}, "reaction_energy_eV": {"rev-vdW-DF2": -0.13, "r²SCAN+rVV10": -0.2, "optB88-vdW": 0.13, "RPBE": 0.44, "range": "0.64 eV, 284% of their mean size (0.33 eV without RPBE)", "signs": "differ"}, "rates": {"about": "By transition-state theory, at kT/h over the highest in free energy of the top and the two sides, with no tunnelling, diffusion or count of equivalent paths. Where two fragments meet, a constant is per site, and is to be multiplied by both coverages. The adsorbate's atoms vibrate harmonically on a rigid slab, with imaginary modes and those under 50 cm⁻¹ raised to that, which understates the entropy of what is loosely bound.", "°C": [200, 300, 400], "forward": {"rev-vdW-DF2_zero_point_change_to_the_top_eV": -0.1, "rev-vdW-DF2_prefactor_over_the_top_at_300_°C_per_s": "1.1e+13", "log10_rate_constant_per_s": {"rev-vdW-DF2": [1.9, 3.9, 5.3], "r²SCAN+rVV10": [1.4, 3.5, 5.0], "optB88-vdW": [2.1, 4.1, 5.4], "RPBE": [0.9, 3.1, 4.6], "range": [1.2, 1.0, 0.8], "range_without_RPBE": [0.7, 0.6, 0.4]}}, "backward": {"rev-vdW-DF2_zero_point_change_to_the_top_eV": 0.08, "rev-vdW-DF2_prefactor_over_the_top_at_300_°C_per_s": "3.4e+13", "log10_rate_constant_per_s": {"rev-vdW-DF2": [-0.7, 1.8, 3.5], "r²SCAN+rVV10": [-2.0, 0.7, 2.6], "optB88-vdW": [2.2, 4.2, 5.6], "RPBE": [4.3, 6.0, 7.1], "range": [6.3, 5.3, 4.5], "range_without_RPBE": [4.2, 3.5, 3.0]}}}, "in_rev-vdW-DF2": {"apart": {"Ti(cyclo[CCHCHCHCH])(CH3)2(Cp)*": "C to 1 Si and 1 Ti", "Ti(CH3)2(Cp)*": "Ti to 2 Si; C to 1 Si", "cyclo[CCHCHCHCH]*": "C to 1 Si and 2 Ti; C to 1 Ti (×2); C to 1 Si (×2)"}, "along_the_path": {"before": {"eV_against_the_top_on_the_structures_mesh": -0.16, "parting_Ti1–C21_Å": 2.33, "bonded": "Ti to 1 Si; C to 1 Si and 1 Ti"}, "top": {"eV_against_the_top_on_the_structures_mesh": 0.0, "parting_Ti1–C21_Å": 2.96, "bonded": "Ti to 1 Si; C to 1 Si and 1 Ti"}, "after": {"eV_against_the_top_on_the_structures_mesh": -0.15, "parting_Ti1–C21_Å": 4.22, "bonded": "Ti to 1 Si; C to 1 Si and 1 Ti; C to 1 Ti"}}, "at_the_top": {"bonds_to_the_slab_Å": {"Ti1–Si(s)": [2.8], "C20–Si(s)": [1.85], "C20–Ti(s)": [2.41]}, "own_bonds_Å": {"Ti1–C2": 2.09, "Ti1–C6": 2.11, "Ti1–C10": 2.38, "Ti1–C12": 2.37, "C10–C12": 1.42, "Ti1–C14": 2.36, "C12–C14": 1.42, "Ti1–C16": 2.37, "C14–C16": 1.42, "Ti1–C18": 2.38, "C10–C18": 1.41, "C16–C18": 1.42, "C20–C21": 1.45, "C21–C23": 1.42, "C23–C25": 1.4, "C20–C27": 1.44, "C25–C27": 1.4}, "bader_charge_e": -0.74, "bader_charges_e": {"Ti1": 1.69, "C2": -0.41, "C6": -0.4, "C10": -0.12, "C12": -0.16, "C14": -0.15, "C16": -0.12, "C18": -0.11, "C20": -0.92, "C21": -0.2, "C23": -0.05, "C25": -0.04, "C27": -0.06}, "work_function_eV": {"clean": 4.95, "with_it": 4.45}, "d_band_centre_of_the_bonded_atoms_when_clean_eV": 1.02, "largest_move_of_a_slab_atom_Å": 0.25, "wavenumbers_cm-1": "61i 43 46 64 76 89 94 114 129 154 184 202 217 228 238 253 264 271 290 296 356 432 475 509 518 551 561 570 583 596 600 708 737 803 808 809 817 826 831 834 854 874 896 907 1001 1010 1013 1039 1047 1053 1063 1074 1094 1131 1147 1154 1250 1268 1297 1336 1354 1362 1368 1369 1381 1406 1423 1428 1434 2851 2859 2968 2986 3010 3042 3052 3106 3116 3116 3126 3131 3138 3155 3162", "structure_Å": "Ti1 0.00 0.00 2.54; C2 -1.05 1.52 3.50; H3 -2.09 1.32 3.82; H4 -1.07 2.24 2.65; H5 -0.49 1.97 4.33; C6 1.76 1.16 2.67; H7 1.44 2.11 2.18; H8 2.61 0.74 2.12; H9 2.07 1.39 3.70; C10 -0.73 -1.40 4.32; H11 -1.65 -1.15 4.84; C12 -0.61 -2.20 3.15; H13 -1.42 -2.70 2.63; C14 0.76 -2.23 2.77; H15 1.17 -2.74 1.91; C16 1.48 -1.44 3.70; H17 2.55 -1.25 3.67; C18 0.56 -0.93 4.65; H19 0.80 -0.26 5.47; C20 -3.28 0.95 1.04; C21 -2.79 -0.29 1.60; H22 -1.95 -0.87 1.20; C23 -3.58 -0.62 2.73; H24 -3.49 -1.52 3.33; C25 -4.51 0.41 2.93; H26 -5.26 0.45 3.71; C27 -4.35 1.36 1.91; H28 -4.93 2.27 1.79; Si(s) 0.37 -0.08 -0.24; Ti(s) -3.99 -0.40 -0.83; Si(s) -2.55 1.93 -0.35"}}, "notes": ["Whatever has over nine atoms other than H is in a wider cell than the rest. Each energy is taken against its own cell's clean slab."], "run_times": ["a search for a fragment's poses with the learned potential PET-MAD (154 atoms): 1,894 s on 16 vCPUs (Intel Xeon).", "a search for a step's saddles with the learned potential PET-MAD (154 atoms): 4,188 s on 16 vCPUs (Intel Xeon).", "rev-vdW-DF2 search for a saddle and its ends in our DFT code, with the learned potential PET-MAD choosing the steps, 2 runs (154 atoms): 2,174 to 13,689 s each on 16 vCPUs (AMD EPYC, Intel Xeon).", "rev-vdW-DF2 relaxation of a slab in our DFT code (126 atoms): 64 s on 16 vCPUs (AMD EPYC).", "rev-vdW-DF2 single point on a slab in our DFT code, with a search for lower electronic states, 3 runs (126 to 154 atoms): 142 to 276 s each on 16 vCPUs (AMD EPYC, Intel Xeon).", "r²SCAN+rVV10 single point on a slab in our DFT code, with a search for lower electronic states, 2 runs (126 to 154 atoms): 247 to 318 s each on 16 vCPUs (AMD EPYC, Intel Xeon).", "optB88-vdW single point on a slab in our DFT code, with a search for lower electronic states, 2 runs (126 to 154 atoms): 101 to 140 s each on 16 vCPUs (AMD EPYC, Intel Xeon).", "RPBE single point on a slab in our DFT code, with a search for lower electronic states, 2 runs (126 to 154 atoms): 38 to 134 s each on 16 vCPUs (AMD EPYC, Intel Xeon).", "searches for saddles and their ends with a learned potential, and not DFT (154 atoms): 32 s on one shared H100.", "rev-vdW-DF2 force constants of an adsorbate by finite differences in our DFT code, 5 runs (154 atoms): 1,016 to 3,939 s each on 16 vCPUs (AMD EPYC, Intel Xeon)."]}